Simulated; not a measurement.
{"formula": "Y4Ga2Te", "space_group": "I-42d", "property": "orbital make-up of the electronic states", "method": {"name": "r²SCAN, with Löwdin's projections of the states", "program": "our DFT code", "known_error": "In our tests on 61 crystals, our DFT code and VASP agreed within 0.05 eV on a centre and 1 point on a share nine times in ten, but another choice of orbitals often changes a share by 10 to 60% of itself, and typically moves a centre by 0.1 eV, or by 0.3 for an early metal's d and 0.7 for a metal's p."}, "notes": ["Our DFT code projects the states on free atoms' orbitals, made orthogonal by Löwdin's method, and our own script averages over energy, so counts and shares are approximate.", "A shell's centre is the mean energy of the middle 80% of its filled states, over all its element's atoms, and its marks are the means around their 10% and 90% points. Its count includes its share of the bonds, so a formally empty shell has one too.", "Energies are from the Fermi level, and states are counted down to −17 eV. A shell may have gaps between its marks, so its centre is a mean and needn't be a level. Weight in a distant band can pull a mark far out, and the centre too.", "Densities of states are of both spins, and are converged to about 5%, except beside narrow peaks and in dips. Those at the Fermi level are averaged over about 0.1 eV, so beside a steep edge they take in its tail.", "The rest of the states lies in shells that aren't named, such as most elements' outer s, or in no orbital, as between the atoms. Most metals' empty p shells aren't projected on, so their neighbours' counts and shares take in part of that weight.", "The d shell of Y is wide enough to take in part of the neighbours' states, so its weight in the filled states and at the Fermi level can be too high.", "These states are calculated without spin–orbit coupling, which would split Te 5p."], "structure": {"cell": {"a": 9.067, "c": 8.973}, "sites": [["Y", "16e", 0.071, 0.1768, 0.3183], ["Ga", "8d", 0.3659, 0.25, 0.125], ["Te", "4a", 0, 0, 0]], "relaxed_in": "r²SCAN", "starting_structure": "a calculated one from the Alexandria database"}, "values": {"filled_shells": {"Y 4d": {"electrons_per_atom": 2.0, "centre_eV": -2.05, "lower_mark_eV": -6.0, "upper_mark_eV": -0.5}, "Ga 4s": {"electrons_per_atom": 1.2, "centre_eV": -6.08, "lower_mark_eV": -6.9, "upper_mark_eV": -4.4}, "Ga 4p": {"electrons_per_atom": 2.6, "centre_eV": -1.36, "lower_mark_eV": -3.2, "upper_mark_eV": -0.5}, "Te 5s": {"electrons_per_atom": 1.6, "centre_eV": -12.67, "lower_mark_eV": -12.8, "upper_mark_eV": -11.5}, "Te 5p": {"electrons_per_atom": 4.4, "centre_eV": -4.44, "lower_mark_eV": -5.1, "upper_mark_eV": -3.0}}, "states_at_the_fermi_level_per_eV_per_atom": 0.18, "mean_states_per_eV_per_atom_in_ranges_from_the_fermi_level": {"−1.5 to 0 eV": 0.78, "−0.3 to 0 eV": 0.21, "0 to 0.3 eV": 0.8, "0 to 1.5 eV": 0.68}, "shares_at_the_fermi_level_percent": {"Y 4d": 86, "Ga 4p": 6, "Te 5p": 1, "the rest": 6}, "states_at_the_fermi_level_per_eV_per_atom_of_its_element": {"Y 4d": 0.27, "Ga 4s": 0.002, "Ga 4p": 0.038, "Te 5s": 0.002, "Te 5p": 0.014}}, "ground_state": {"method": "r²SCAN", "program": "our DFT code", "energy_above_hull_meV_per_atom": 58, "magnetic_order": "none"}, "notes_on_the_results": {"notes": ["Within 1.5 eV of the Fermi level the density of states, per eV and atom and averaged over about 0.1 eV, is highest (1.15) at −0.95 eV. It stays above half of that from −1.93 to −0.63 eV, which reaches beyond those 1.5 eV. Within 1.5 eV of the Fermi level it is lowest (0.14) at −0.10 eV."]}, "run_times": {"this_property": ["Our DFT code, r²SCAN single point with density of states (14 atoms, 6×6×6 k-mesh, 11×11×11 k-mesh for the density of states): 2.6 min on 16 vCPUs (Intel Xeon)."]}}